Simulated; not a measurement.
{"material": "amorphous Ge₃₅Sb₂₁Se₄₄", "family": "infrared chalcogenide glasses", "design": {"base": "Se", "second": "Ge", "second_percent": 35, "third": "Sb", "third_percent": 21, "fourth": null, "fourth_percent": 0}, "nominal_atomic_percent": {"Ge": 35.0, "Sb": 21.0, "Se": 44.0}, "method": "One cell of this glass, which learned potentials quenched from the melt and DFT then relaxed. One cell's values scatter about the glass's. The melts were cooled under a load, which was chosen to bring six trial glasses near their measured densities. So fast a quench leaves more disorder than a real glass has, and the composition may really crystallise or unmix. VASP then calculated the cells in r²SCAN+rVV10 at one k-point, without spin. A cell counts as relaxed if no force is over 0.15 eV/Å. A learned potential proposes how the ions follow a strain or a field, and directions in which it slides are pinned. That can leave one cell's modulus a fifth too high. The moduli are Voigt's averages, an upper bound. Neighbours are counted within 0.4 Å of the sum of their covalent radii but not across four-membered rings, and their means are over the atoms. The mean bond length averages each kind of bond's median. The formation energy is from the elements' crystals and molecules, whose runs had their own cutoff and k-meshes, with no correction. The electrons' responses are plain r²SCAN's. The spectrum is of independent electrons on a finer mesh, with the empty bands raised by HSE06's shift. Tauc's line is fitted where α is 100,000 to 400,000 per cm. The index is at 1550 nm, from that spectrum alone. The index leaves out the defects' absorption, below the Tauc gap or under 0.25 eV in r²SCAN. A nearly gapless cell's index can be a fifth from the others'.", "check_against_measurements": {"summary": "Against measurements on chalcogenide films and glasses, this method's mean error, and its root-mean-square error in a change, were: density 3% low and 4% (32 cases, and 1 with no value); Young's modulus 14% low and 20% (32 cases); index 7% high and 11% (18 cases); dielectric constant κ 4% high and 24% (8 cases, and 2 with no value); Tauc gap 22% low and 29% (27 cases). Over amorphous materials of all sorts, they were 1% high and 2% for 50 bond lengths, and 1% high and 13% for 53 coordination numbers. Between like materials the Tauc gap did no better than predicting no change. There were too few cases to judge dielectric constant κ. No formation energy or thermal conductivity was compared.", "properties": {"density": {"bar": "met", "least_change_taken_as_resolved": "10%"}, "Young's modulus": {"bar": "missed, with an error in a change of 20%, against a bar of 13% and 44% for predicting no change", "least_change_taken_as_resolved": "22%"}, "refractive index": {"bar": "missed, with an error in a change of 11%, against a bar of 3.5% and 22% for predicting no change", "least_change_taken_as_resolved": "13%"}, "mean bond length": {"bar": "missed, with an error in a change of 2.7% among films, against a bar of 2% and 22% for predicting no change", "least_change_taken_as_resolved": "4%"}, "mean coordination number": {"bar": "missed, with an error in a change of 13% (15% among films), against a bar of 10% and 69% for predicting no change", "least_change_taken_as_resolved": "17%"}}, "failed": {"Tauc gap, between like materials": "an error in a change of 29%, against a bar of 9% and 24% for predicting no change"}}, "atoms_in_the_cell": {"Ge": 36, "Sb": 22, "Se": 45}, "density_g_per_cm3": 5.048, "youngs_modulus_gpa": 28.1, "mean_coordination": 2.99, "mean_bond_length_angstrom": 2.579, "formation_energy_ev_per_atom": -0.073, "bulk_modulus_gpa": 21.923, "shear_modulus_gpa": 10.922, "failures": [], "structure_from_the_learned_potential": {"cubic_cell_side_angstrom": 14.167, "positions_angstrom": {"Ge": [[10.995, 12.964, 6.022], [2.702, 2.962, 10.051], [1.083, 4.579, 11.172], [12.399, 6.002, 12.461], [4.435, 1.579, 11.568], [12.999, 8.989, 1.442], [5.51, 9.113, 10.14], [6.637, 9.668, 6.444], [10.161, 5.428, 7.036], [5.784, 0.658, 1.122], [10.215, 4.647, 12.125], [4.492, 0.73, 5.906], [2.352, 6.544, 14.001], [8.987, 12.428, 7.475], [7.154, 12.492, 13.009], [12.213, 2.904, 9.16], [11.292, 1.664, 4.03], [6.283, 4.039, 13.449], [7.42, 10.714, 0.564], [0.796, 2.456, 4.323], [9.785, 8.195, 13.844], [11.074, 8.086, 5.077], [8.762, 5.357, 9.085], [5.768, 5.917, 5.863], [7.52, 6.749, 4.154], [13.047, 12.204, 13.673], [0.831, 7.996, 2.62], [0.025, 1.158, 11.981], [7.787, 3.883, 1.453], [7.986, 9.712, 10.283], [13.375, 11.784, 7.869], [5.023, 6.639, 10.4], [6.371, 4.735, 9.436], [8.953, 11.953, 11.359], [9.137, 7.424, 10.541], [2.805, 13.361, 2.908]], "Sb": [[2.243, 12.49, 9.349], [4.755, 12.923, 11.842], [5.731, 3.5, 7.109], [4.256, 9.177, 4.436], [13.773, 6.17, 6.818], [11.376, 10.706, 2.795], [11.737, 12.572, 11.308], [6.462, 8.491, 13.586], [8.099, 13.811, 3.994], [3.828, 10.205, 8.285], [6.246, 11.308, 2.877], [2.839, 3.883, 7.401], [3.909, 5.127, 2.667], [3.293, 6.455, 5.131], [4.81, 7.829, 1.871], [1.169, 5.364, 1.9], [1.682, 8.61, 9.342], [4.124, 5.275, 12.512], [11.969, 2.312, 0.806], [1.465, 9.949, 4.405], [5.892, 12.517, 9.22], [13.08, 12.981, 2.135]], "Se": [[11.481, 7.402, 7.565], [13.235, 0.749, 4.991], [13.149, 5.156, 10.015], [7.788, 6.385, 1.75], [2.613, 8.77, 0.736], [11.798, 0.98, 11.903], [11.983, 13.661, 8.23], [0.862, 1.356, 9.745], [4.643, 9.862, 12.261], [13.731, 9.89, 13.501], [4.242, 0.212, 8.468], [9.916, 10.72, 0.467], [14.024, 10.817, 9.94], [11.862, 3.717, 2.964], [11.242, 8.115, 11.591], [12.167, 10.728, 6.107], [4.506, 12.789, 1.189], [0.46, 3.233, 13.136], [7.815, 0.304, 14.162], [1.43, 11.543, 2.154], [9.813, 3.341, 10.066], [10.653, 0.349, 2.03], [9.658, 3.146, 13.934], [13.111, 6.765, 4.354], [0.703, 8.565, 6.969], [4.44, 2.281, 14.083], [8.872, 10.025, 8.02], [1.986, 1.327, 2.422], [9.349, 1.692, 5.362], [6.577, 2.848, 11.192], [6.176, 1.378, 3.344], [9.689, 5.78, 4.687], [6.792, 7.351, 7.463], [6.961, 12.866, 6.186], [0.95, 13.394, 12.988], [8.193, 5.97, 12.314], [2.117, 1.55, 6.279], [11.8, 3.741, 6.781], [7.935, 9.165, 4.31], [8.421, 13.614, 9.595], [1.047, 6.885, 12.037], [1.266, 12.419, 6.934], [3.815, 12.704, 4.914], [11.528, 7.138, 1.081], [3.255, 6.423, 8.826]]}}, "structure_relaxed_by_dft": {"cubic_cell_side_angstrom": 14.277, "positions_angstrom": {"Ge": [[11.179, 13.216, 6.035], [2.745, 2.879, 10.223], [1.337, 4.702, 11.342], [12.575, 6.035, 12.374], [4.577, 1.564, 11.677], [13.101, 9.162, 1.303], [5.448, 8.994, 10.253], [6.829, 9.94, 6.418], [10.034, 5.698, 6.988], [5.781, 0.607, 0.937], [10.436, 4.612, 12.173], [4.368, 0.725, 6.009], [2.479, 6.632, 14.19], [9.123, 12.445, 7.363], [7.464, 12.617, 12.944], [12.293, 3.152, 9.044], [11.435, 1.892, 3.939], [6.48, 3.967, 13.627], [7.622, 10.93, 0.461], [0.904, 2.511, 4.51], [9.939, 8.401, 13.768], [10.929, 8.468, 5.219], [8.696, 5.522, 9.066], [5.688, 5.866, 6.149], [6.956, 6.311, 4.084], [13.149, 12.512, 13.759], [0.94, 8.261, 2.323], [0.159, 1.295, 12.152], [8.474, 2.492, 2.648], [7.837, 9.649, 10.834], [13.529, 11.942, 7.973], [4.85, 6.571, 10.564], [6.35, 4.774, 9.61], [9.294, 11.919, 11.333], [9.074, 7.455, 10.612], [2.887, 13.475, 2.883]], "Sb": [[2.345, 12.445, 9.5], [4.979, 12.607, 11.89], [5.751, 3.476, 7.365], [4.139, 9.026, 4.697], [13.699, 6.394, 6.694], [11.463, 10.822, 2.674], [11.885, 13.062, 11.425], [6.987, 8.751, 13.349], [7.991, 13.152, 3.769], [3.786, 10.09, 8.401], [6.274, 11.075, 2.791], [2.881, 3.783, 7.642], [3.796, 5.141, 2.892], [3.155, 6.404, 5.433], [5.149, 7.691, 2.333], [1.097, 5.606, 1.956], [1.485, 8.69, 9.445], [4.202, 5.236, 12.765], [12.083, 2.446, 0.635], [1.432, 10.008, 4.293], [6.043, 12.339, 9.189], [13.149, 13.116, 2.175]], "Se": [[11.467, 7.603, 7.636], [13.245, 1.029, 5.16], [13.466, 5.27, 10.061], [7.233, 4.621, 2.409], [2.724, 8.867, 0.725], [12.049, 1.311, 12.018], [12.114, 13.814, 8.303], [0.913, 1.332, 9.896], [4.635, 9.938, 12.449], [13.621, 10.151, 13.455], [4.371, 0.009, 8.569], [10.091, 10.929, 0.346], [14.12, 10.953, 10.074], [11.956, 3.904, 2.844], [11.262, 8.127, 11.503], [12.357, 11.009, 6.126], [4.389, 12.962, 0.985], [0.587, 3.381, 13.284], [7.802, 0.471, 13.975], [1.521, 11.634, 2.146], [9.939, 3.53, 9.976], [10.889, 0.423, 1.957], [9.782, 3.274, 14.027], [12.934, 7.138, 4.345], [0.63, 8.71, 7.02], [4.442, 2.347, 14.204], [8.909, 10.118, 7.87], [2.046, 1.36, 2.585], [9.299, 2.019, 4.969], [6.671, 2.91, 11.216], [6.361, 1.082, 3.239], [9.421, 6.236, 4.719], [6.745, 7.509, 7.53], [7.034, 13.097, 6.18], [1.023, 13.649, 13.246], [8.435, 5.968, 12.461], [1.974, 1.422, 6.536], [11.667, 4.009, 6.746], [8.19, 9.933, 4.229], [8.457, 13.545, 9.565], [1.184, 7.014, 12.211], [1.371, 12.431, 7.072], [3.906, 12.789, 4.88], [11.53, 7.338, 0.993], [3.083, 6.353, 8.984]]}}, "run_times": ["melt and quench on a learned NEP in LAMMPS, and an anneal on PET-MAD-S 1.6, 6 runs (97 to 103 atoms): 1,089 to 1,382 s each on 4 vCPUs (AMD EPYC).", "r²SCAN+rVV10 relaxation in VASP, 6 runs (97 to 103 atoms): 425 to 3,477 s each on 16 vCPUs (AMD EPYC).", "r²SCAN response to a field in VASP, 3 runs (97 to 103 atoms): 2,613 to 4,188 s each on 16 vCPUs (AMD EPYC, Intel Xeon).", "r²SCAN+rVV10 force constants in VASP, 3 runs (97 to 103 atoms): 538 to 607 s each on 16 vCPUs (AMD EPYC).", "r²SCAN+rVV10 elastic constants in VASP, 6 runs (97 to 103 atoms): 620 to 1,033 s each on 16 vCPUs (AMD EPYC, Intel Xeon).", "HSE06 levels in VASP, 4 runs (97 to 103 atoms): 174 to 256 s each on 16 vCPUs (AMD EPYC).", "r²SCAN optical spectrum in VASP, 4 runs (97 to 103 atoms): 306 to 760 s each on 16 vCPUs (AMD EPYC, Intel Xeon).", "r²SCAN response to a field in VASP, with no result: 5,155 s on 16 vCPUs (AMD EPYC)."]}